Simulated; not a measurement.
{"material": "amorphous SiO₂/largely crystalline HfO₂ with an oxide layer of 50% Ba and 50% Sr", "family": "dipole layers between amorphous silica and largely crystalline hafnia", "design": {"dopant": "Ba", "codopant": "Sr", "share": 50}, "added_cations_1e14_per_cm2": {"Ba": 3.63, "Sr": 3.63}, "method": "Learned potentials made this structure. NEP89 quenched the two films, and PET-MAD relaxed them, and then, with every mass set to 25 u, melted the middle of the stack at 5000 K, held it at 3200 K for 4.5 ps, cooled it to 1400 K in 9 ps and then to 100 K, and relaxed it. r²SCAN at 500 eV (PAW, Γ point, dipole correction) then relaxed it for up to 12 steps, towards 0.12 eV/Å. Atoms tagged 0 stayed where the potentials put them, and those tagged 2 moved as one body. The undoped stacks' and crystalline oxides' values were calculated beforehand in the DFT code, with the same PAW files. A threshold shift is the vacuum step of a blank, which is the same stack with a layer of HfO₂, less this stack's.", "check_against_measurements": "This method missed its check: for six elements, differences between mean shifts were 0.32 V off, where 0.25 was allowed and predicting no change gives 0.44. That supports a large change's direction, and not its size. The other quantities are unchecked. No measured shift was compared for Ba. Measured with Sr alone, in other stacks: the most negative of five caps of unknown dose (Kirsch et al., Applied Physics Letters, 2008), whose shifts were 0.25 to 0.6 V in size (Sivasubramani et al., VLSI Symposium 2007).", "limits": "There is no silicon channel, gate metal or fixed charge, and the layer was put at the interface by hand. The potentials have no explicit long-range electrostatics. PET-MAD's energies favour large dipoles more than r²SCAN's do, so it probably exaggerates differences between layers. The slab's free faces can set its gap. The melt's height is fixed by an assumed volume for each oxide, which the added thickness mostly repeats.", "note": "This is one small glass. Its step scatters from glass to glass by 0.6 to 1.2 V, depending on the layer, so only the mean of many is a prediction. A state's shares are as the DFT code divides it among the atoms, and another division would give other shares.", "zero_of_the_shifts": "The blank only adds HfO₂ to HfO₂, which should shift nothing, yet its vacuum step lies 0.26 ± 0.05 V from that of the stack with no layer, for an unknown cause. So the zero of these shifts is unsure by about that much, and those from the blank were mostly more negative than the measured ones.", "threshold_shift_of_all_cells_V": {"mean": -1.174, "standard_error": 0.09, "cells": 127, "mean_from_the_stack_with_no_layer": -0.912}, "r2SCAN": {"vacuum_step_hafnia_less_silica_eV": -0.32, "slab_gap_eV": 4.069, "highest_filled_state_shares": {"Si": 0.01, "O": 0.92, "Hf": 0.02, "Ba": 0.04, "Sr": 0.01}, "lowest_empty_state_shares": {"Si": 0.02, "O": 0.52, "Hf": 0.33, "Ba": 0.08, "Sr": 0.04}, "threshold_shift_V": -1.593, "largest_force_left_eV_per_angstrom": 0.519, "dopants": {"Ba": {"effective_coordination_number": 6.01, "oxygen_bond_angstrom": 2.689, "share_of_its_oxygens_on_Si": 0.64, "share_of_its_oxygens_on_Hf": 0.5}, "Sr": {"effective_coordination_number": 5.07, "oxygen_bond_angstrom": 2.508, "share_of_its_oxygens_on_Si": 0.7, "share_of_its_oxygens_on_Hf": 0.35}}, "Si_O_Si_bridges": 40, "oxygens_on_one_Si": 16, "O_O_bonds": 0}, "structure_from_the_learned_potentials": {"cell_angstrom": [10.5, 10.5, 29.0], "elements": "Si Si O O O O Si Si O Si Si Si O O Si O O O O O Si Si Si O Si Si O O Si Si O Si O O O O O Si Si O O O O O O O O O O O Si O Si O O O Si O O O Si O O O O O O O O Si Si O O O O O O O O Hf Hf O Hf Hf O O Hf O O Hf Hf O O O Hf O O O O O O O Hf O O Hf Hf Hf Hf O O Hf Hf O O O Hf Hf O O O O O O Hf O O Hf Hf O O O O Hf O O Hf O O O Hf O Hf O Ba O O O Ba O O O O Sr Ba O Sr Sr Sr Ba", "tags": "0101000101110111110101010110000011101111000110111011010110100001100110101222221122222221122112121212111111122221122122211121221212122111112211111111111111111111", "positions_angstrom": [[0.085, 1.847, 6.097], [1.073, 8.138, 9.112], [5.733, 1.923, 8.76], [1.062, 2.349, 10.884], [9.48, 2.924, 5.466], [9.494, 8.159, 6.037], [8.336, 3.964, 6.093], [1.041, 9.879, 14.057], [6.788, 7.422, 5.808], [2.721, 2.276, 10.9], [6.801, 2.219, 9.99], [2.524, 9.908, 11.328], [6.843, 3.628, 5.518], [2.81, 6.762, 11.384], [4.224, 7.542, 11.158], [3.033, 5.024, 13.326], [5.336, 6.959, 12.101], [7.412, 5.209, 12.745], [8.656, 5.58, 5.989], [3.908, 9.825, 16.543], [0.212, 9.227, 6.388], [0.198, 3.754, 10.92], [4.4, 2.756, 8.365], [9.342, 3.786, 11.788], [8.275, 7.118, 6.469], [8.823, 7.297, 9.568], [1.436, 9.114, 10.389], [4.267, 8.167, 5.026], [3.259, 9.254, 5.776], [3.869, 7.798, 8.144], [1.657, 8.867, 5.665], [5.261, 3.991, 5.779], [3.996, 3.137, 14.871], [8.616, 8.657, 10.353], [10.166, 9.139, 13.736], [4.216, 2.88, 5.154], [3.805, 9.047, 11.729], [2.769, 3.431, 13.9], [6.634, 7.753, 16.812], [3.554, 3.126, 9.739], [1.594, 2.156, 5.548], [10.28, 0.24, 5.901], [2.362, 7.375, 8.572], [4.629, 7.795, 9.582], [1.69, 10.395, 12.631], [8.092, 7.309, 8.089], [8.349, 1.755, 9.472], [3.003, 0.726, 10.537], [6.98, 3.78, 10.488], [3.715, 9.208, 7.347], [8.046, 4.737, 11.384], [6.781, 2.458, 13.727], [5.203, 6.975, 5.705], [6.677, 8.986, 15.832], [8.313, 3.641, 7.674], [8.278, 0.517, 12.532], [6.823, 1.113, 12.812], [0.012, 2.103, 7.699], [10.443, 7.048, 9.388], [4.516, 6.73, 7.145], [3.172, 1.799, 5.825], [5.078, 5.465, 5.08], [3.427, 1.845, 7.436], [1.242, 4.86, 11.337], [10.123, 3.847, 9.419], [3.462, 0.288, 5.269], [4.916, 3.97, 7.392], [3.206, 2.697, 12.372], [6.208, 1.471, 11.27], [9.313, 2.744, 8.567], [1.94, 5.85, 12.421], [0.502, 9.185, 8.007], [0.027, 8.588, 16.692], [4.332, 4.191, 22.161], [1.856, 2.436, 23.919], [4.665, 5.941, 23.973], [9.914, 2.434, 23.974], [1.856, 5.938, 23.92], [8.284, 9.318, 20.263], [9.4, 5.922, 18.079], [3.222, 9.438, 22.446], [7.104, 9.44, 23.918], [5.81, 7.687, 23.548], [0.558, 4.183, 23.549], [4.332, 0.689, 22.162], [1.804, 7.689, 21.96], [0.557, 7.685, 23.547], [2.807, 0.71, 18.262], [5.746, 9.391, 20.083], [0.56, 0.684, 23.549], [8.473, 9.437, 22.446], [2.66, 3.761, 18.072], [7.951, 4.558, 17.916], [9.584, 0.686, 22.161], [4.021, 2.392, 18.61], [7.055, 7.684, 21.96], [5.419, 0.87, 18.552], [1.856, 9.436, 23.919], [0.545, 2.362, 19.979], [7.106, 5.94, 23.92], [0.172, 4.671, 18.802], [3.003, 9.476, 20.309], [7.054, 4.322, 19.703], [5.747, 5.97, 19.865], [7.753, 2.422, 20.227], [1.639, 7.808, 19.877], [1.623, 4.049, 19.857], [3.221, 5.94, 22.446], [5.807, 0.687, 23.548], [4.664, 9.437, 23.973], [7.102, 2.436, 23.918], [4.272, 9.566, 18.609], [9.58, 9.332, 18.451], [9.915, 5.935, 23.971], [1.804, 4.188, 21.963], [5.502, 7.984, 18.052], [8.471, 2.434, 22.447], [8.472, 5.935, 22.446], [4.662, 2.441, 23.974], [0.389, 9.519, 20.116], [3.16, 2.435, 20.348], [6.088, 6.376, 16.16], [9.582, 4.183, 22.162], [8.135, 0.208, 18.099], [3.222, 2.44, 22.446], [7.054, 0.687, 21.962], [0.443, 0.282, 17.961], [5.807, 4.189, 23.549], [1.833, 9.76, 16.72], [7.052, 4.189, 21.963], [8.285, 5.988, 20.237], [1.805, 0.69, 21.961], [9.583, 7.686, 22.159], [6.812, 7.631, 19.863], [10.4, 7.396, 19.053], [2.582, 5.963, 20.167], [7.102, 0.518, 19.751], [1.947, 8.714, 14.832], [4.333, 7.689, 22.159], [9.914, 9.435, 23.973], [1.452, 0.667, 19.846], [10.11, 5.67, 16.238], [10.41, 7.35, 14.986], [7.942, 7.64, 17.916], [7.635, 8.375, 12.784], [8.581, 7.081, 14.64], [1.259, 3.275, 14.295], [5.886, 10.458, 13.475], [4.52, 8.393, 14.388], [5.47, 3.674, 18.594], [1.122, 0.51, 15.22], [2.586, 8.244, 18.129], [0.887, 6.55, 13.374], [5.303, 4.154, 12.645], [0.529, 2.807, 16.586], [8.354, 5.993, 10.417], [7.805, 4.937, 15.109], [4.264, 5.785, 17.96], [9.834, 0.124, 10.984], [6.052, 0.997, 15.839]]}, "structure_after_r2SCAN": {"cell_angstrom": [10.5, 10.5, 29.0], "elements": "Si Si O O O O Si Si O Si Si Si O O Si O O O O O Si Si Si O Si Si O O Si Si O Si O O O O O Si Si O O O O O O O O O O O Si O Si O O O Si O O O Si O O O O O O O O Si Si O O O O O O O O Hf Hf O Hf Hf O O Hf O O Hf Hf O O O Hf O O O O O O O Hf O O Hf Hf Hf Hf O O Hf Hf O O O Hf Hf O O O O O O Hf O O Hf Hf O O O O Hf O O Hf O O O Hf O Hf O Ba O O O Ba O O O O Sr Ba O Sr Sr Sr Ba", "tags": "0101000101110111110101010110000011101111000110111011010110100001100110101222221122222221122112121212111111122221122122211121221212122111112211111111111111111111", "positions_angstrom": [[0.085, 1.847, 6.097], [1.046, 8.09, 9.091], [5.733, 1.923, 8.76], [1.005, 2.384, 10.844], [9.48, 2.924, 5.466], [9.494, 8.159, 6.037], [8.336, 3.964, 6.093], [1.312, 9.718, 14.128], [6.788, 7.422, 5.808], [2.651, 2.218, 10.808], [6.826, 2.181, 9.988], [2.505, 9.83, 11.305], [6.843, 3.628, 5.518], [3.176, 6.63, 11.18], [4.464, 7.623, 11.057], [3.08, 4.904, 13.117], [5.683, 7.225, 11.945], [7.236, 5.032, 12.728], [8.656, 5.58, 5.989], [4.491, 9.342, 16.469], [0.212, 9.227, 6.388], [0.188, 3.824, 10.91], [4.4, 2.756, 8.365], [9.344, 3.939, 11.805], [8.275, 7.118, 6.469], [8.834, 7.287, 9.547], [1.403, 8.985, 10.422], [4.267, 8.167, 5.026], [3.259, 9.254, 5.776], [3.869, 7.798, 8.144], [1.657, 8.867, 5.665], [5.261, 3.991, 5.779], [3.48, 3.05, 14.868], [8.744, 8.68, 10.291], [10.391, 9.011, 14.052], [4.216, 2.88, 5.154], [3.837, 9.042, 11.664], [2.51, 3.395, 13.644], [7.23, 7.036, 16.687], [3.521, 3.087, 9.711], [1.594, 2.156, 5.548], [10.28, 0.24, 5.901], [2.362, 7.375, 8.572], [4.752, 7.909, 9.478], [1.705, 10.295, 12.628], [8.092, 7.309, 8.089], [8.361, 1.713, 9.43], [2.849, 0.655, 10.432], [7.01, 3.755, 10.381], [3.715, 9.208, 7.347], [7.943, 4.741, 11.349], [7.095, 2.174, 13.902], [5.203, 6.975, 5.705], [7.226, 8.251, 15.66], [8.313, 3.641, 7.674], [8.594, 0.424, 12.517], [7.117, 0.92, 12.845], [0.012, 2.103, 7.699], [10.434, 6.962, 9.305], [4.516, 6.73, 7.145], [3.172, 1.799, 5.825], [5.078, 5.465, 5.08], [3.427, 1.845, 7.436], [1.304, 4.925, 11.123], [10.062, 3.87, 9.426], [3.462, 0.288, 5.269], [4.916, 3.97, 7.392], [3.161, 2.547, 12.297], [6.412, 1.437, 11.359], [9.313, 2.744, 8.567], [2.157, 5.854, 12.158], [0.502, 9.185, 8.007], [0.628, 8.177, 16.676], [5.0, 3.593, 22.087], [2.523, 1.838, 23.845], [5.332, 5.343, 23.899], [10.582, 1.835, 23.9], [2.523, 5.34, 23.846], [8.931, 8.729, 20.204], [10.048, 5.373, 18.007], [3.889, 8.84, 22.372], [7.772, 8.841, 23.844], [6.477, 7.089, 23.474], [1.226, 3.585, 23.475], [5.0, 0.091, 22.088], [2.472, 7.09, 21.886], [1.225, 7.086, 23.474], [3.453, 0.153, 18.228], [6.39, 8.754, 19.961], [1.228, 0.086, 23.475], [9.14, 8.838, 22.372], [3.396, 3.168, 18.028], [8.757, 3.852, 17.873], [10.252, 0.087, 22.087], [4.716, 1.775, 18.56], [7.722, 7.086, 21.887], [6.098, 0.245, 18.443], [2.523, 8.838, 23.845], [1.22, 1.853, 19.96], [7.774, 5.341, 23.846], [0.973, 4.202, 18.626], [3.682, 8.872, 20.23], [7.765, 3.688, 19.596], [6.43, 5.348, 19.743], [8.399, 1.796, 20.158], [2.297, 7.244, 19.797], [2.326, 3.501, 19.779], [3.888, 5.342, 22.372], [6.475, 0.089, 23.474], [5.331, 8.839, 23.899], [7.77, 1.838, 23.844], [4.898, 8.955, 18.49], [10.267, 8.79, 18.463], [10.583, 5.336, 23.897], [2.472, 3.589, 21.889], [6.082, 7.35, 17.89], [9.139, 1.836, 22.373], [9.139, 5.337, 22.372], [5.329, 1.842, 23.9], [1.071, 8.954, 20.106], [3.853, 1.844, 20.287], [6.824, 5.583, 16.122], [10.25, 3.585, 22.088], [8.759, -0.404, 18.048], [3.889, 1.841, 22.372], [7.722, 0.088, 21.888], [1.056, -0.199, 18.003], [6.474, 3.59, 23.476], [2.407, 9.369, 16.69], [7.72, 3.59, 21.889], [8.957, 5.392, 20.134], [2.472, 0.091, 21.887], [10.25, 7.088, 22.085], [7.46, 7.006, 19.774], [11.032, 6.858, 18.994], [3.272, 5.401, 20.094], [7.723, -0.106, 19.713], [2.345, 8.538, 14.699], [5.001, 7.091, 22.086], [10.582, 8.836, 23.899], [2.103, 0.139, 19.811], [10.742, 5.362, 16.137], [10.871, 7.074, 14.906], [8.537, 7.023, 17.807], [8.06, 8.139, 12.798], [9.131, 6.591, 14.41], [0.962, 3.309, 13.884], [6.276, 10.203, 13.492], [4.896, 8.184, 14.266], [6.185, 3.04, 18.488], [1.59, 0.29, 15.302], [3.148, 7.76, 18.015], [1.199, 6.692, 13.09], [5.368, 3.652, 13.174], [1.303, 2.599, 16.463], [8.292, 6.065, 10.482], [8.666, 4.344, 14.694], [4.941, 5.137, 17.842], [9.953, 0.159, 10.774], [7.305, 0.228, 15.964]]}, "run_times": ["melt and quench of 2 cells with the learned potential PET-MAD, 64 runs (160 atoms): 2,020 to 5,320 s each on 4 vCPUs (AMD EPYC, Intel Xeon).", "r²SCAN relaxation, 127 runs (160 atoms): 115 to 1,219 s each on 16 vCPUs (AMD EPYC, Intel Xeon).", "HSE06 single point, 4 runs (160 atoms): 393 to 486 s each on 16 vCPUs (AMD EPYC)."]}